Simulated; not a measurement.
{"formula": "V6O13", "space_group": "C2/m", "property": "relaxed structure and ground state", "method": {"name": "B3LYP", "program": "dft", "in_general": "The crystal is relaxed with density functional theory in a plane-wave PAW code, using B3LYP, a hybrid functional that was fitted to molecules, with a fifth of exact exchange, with spin. DFT starts from a learned potential's guess (PET-MAD or PET-OMat) where that lies near the starting structure, and from the starting structure too where the guess goes far. A few collinear magnetic orders are tried wherever a moment survives, and the relaxation keeps the starting symmetry unless such an order lowers it. All this is at 0 K, for perfectly ordered crystals, without zero-point energy, spin–orbit coupling, a Hubbard U or long-range dispersion forces. Here r²SCAN relaxes each crystal first and searches its magnetic orders. B3LYP then relaxes it again on a coarser k-mesh, and its energy is corrected to the usual mesh by the change that r²SCAN shows between the two. In HSE06, where we tested it, that leaves an error of about 2 meV per atom in an insulator, and up to 20 in a metal. Where both functionals give a crystal no moments and a gap of over 0.15 eV, and r²SCAN shows that the coarser mesh displaces its structure, that is corrected in the same way."}, "notes": ["B3LYP began from r²SCAN's result, and ran on a coarser k-mesh. Its energy is corrected to the usual mesh by the change that r²SCAN shows between the two, which in a metal leaves it uncertain by 5 to 20 meV per atom."], "caution": "Some of these results are doubtful; see the notes after them.", "values": {"volume_Å3_per_atom": 11.69, "density_g_per_cm3": 3.84, "band_gap_eV": 0.0, "magnetic_order": "ferromagnetic", "net_spin_moment_μB_per_formula_unit": 4.0, "largest_atomic_spin_moment_μB": 0.81}, "structure": {"cell": {"a": 12.004, "b": 3.654, "c": 10.32, "beta": 101.01}, "sites": [["V", "4i", 0.0858, 0, 0.645], ["V", "4i", 0.1464, 0, 0.005], ["V", "4i", 0.2137, 0, 0.3618], ["O", "2a", 0, 0, 0], ["O", "4i", 0.0573, 0, 0.4013], ["O", "4i", 0.1122, 0, 0.8054], ["O", "4i", 0.1766, 0, 0.1996], ["O", "4i", 0.2457, 0, 0.5913], ["O", "4i", 0.3205, 0, 0.9983], ["O", "4i", 0.3807, 0, 0.3807]], "relaxed_in": "B3LYP", "starting_structure": "a measured one from the Crystallography Open Database", "before_relaxation": {"space_group": "C2/m", "cell": {"a": 11.922, "b": 3.68, "c": 10.138, "beta": 100.87}, "sites": [["V", "4i", 0.0874, 0, 0.6369], ["V", "4i", 0.1482, 0, 0.0004], ["V", "4i", 0.2132, 0, 0.3651], ["O", "2a", 0, 0, 0], ["O", "4i", 0.0626, 0, 0.4086], ["O", "4i", 0.114, 0, 0.8031], ["O", "4i", 0.1782, 0, 0.2006], ["O", "4i", 0.251, 0, 0.5923], ["O", "4i", 0.3212, 0, 0.9948], ["O", "4i", 0.3819, 0, 0.3878]]}}, "measured": ["Measured at an unlisted temperature: a = 11.922 Å, b = 3.680 Å, c = 10.138 Å and β = 100.87° (Dernier, Materials Research Bulletin 9, 955, 1974; COD 1542187). The relaxed volume is 1.7% larger. In the measured cell, the relaxed fractional coordinates put every atom within 0.09 Å of its measured place."], "notes_on_the_results": {"notes": ["Relaxed V₆O₁₃: space group C2/m, 19 atoms in the primitive cell, 11.69 Å³ per atom, 3.84 g/cm³", "Neighbours: V1 has 5 O (2 at 1.62 to 1.69 and 3 at 1.90 to 2.10 Å, the nearest two 106° apart) [distorted VO₅ square pyramid; 1 more O at 2.47 Å]. V2 has 6 O at 1.75 to 2.10 Å [VO₆ octahedron, uneven bonds, angles 78 to 102°]. V3 has 6 O (1 at 1.65, 4 at 1.93 to 2.00 and 1 at 2.33 Å) [VO₆ octahedron, uneven bonds, angles 76 to 105°]. O1 has 2 V at 1.75 Å (180° apart). O2 and O4 have 2 V (1 at 1.65 to 1.69 and 1 at 1.97 to 2.00 Å) (152 to 175° apart). O3 has 2 V at 1.62 and 2.02 Å (180° apart). O5 has 4 V (2 at 1.93, 1 at 2.10 and 1 at 2.33 Å). O6 has 3 V (2 at 1.87 and 1 at 2.10 Å, the nearest two 155° apart). O7 has 3 V (2 at 1.90 and 1 at 1.98 Å). The shortest V–V distance is 3.03 Å.", "Formation energy: −2.644 eV per atom, from bcc V (space group Im-3m) and O₂ molecules.", "Magnetism: undecided, since B3LYP can't rank its best parallel and opposed orders. The results here are for the one that is ferromagnetic, with a net moment of 4.00 μB per formula unit (μ₀M = 0.210 T). The pairs that O bridges at over 140° are V–O–V at 3.50 to 3.65 Å (143 to 180°). The moments within atomic spheres, whose radii are about 0.4 of each atom's shortest bond and so grow with it, are V1 0.11, V2 0.81, V3 0.71, O1 −0.20, O2 −0.04, O4 −0.07, O6 −0.10 μB. r²SCAN searched the magnetic orders from 35 collinear starts, and its best with opposed spins was then relaxed in B3LYP, as were parallel spins. In B3LYP it lies 0.1 meV per magnetic atom below them, give or take 95 on these k-meshes, which is too little to rank them. In r²SCAN itself, the best order with opposed spins lies 1.4 meV per magnetic atom above parallel spins.", "r²SCAN had relaxed the crystal to 11.36 Å³ per atom.", "Band gap (B3LYP): none, so it is a metal. The run keeps the crystal's symmetry, so it would miss a gap that needs orbitals or charges to order."]}, "run_times": {"this_calculation": ["r²SCAN single point, 32 runs: from 11 s to 1.9 min (both of those: 19 atoms, 96 k-points, spin-polarised, light settings) on 4 vCPUs, summing to 26 min.", "r²SCAN single point, 6 runs (spin-polarised): from 10 s (38 atoms, 48 k-points, light settings) to 43 s (38 atoms, 225 k-points) on 16 vCPUs, summing to 2.4 min.", "r²SCAN single point, 2 runs (spin-polarised): 3 s (38 atoms, 48 k-points, light settings) and 4 s (19 atoms, 432 k-points) on one H100 GPU.", "r²SCAN relaxation (19 atoms, 180 k-points, spin-polarised, 7 steps): 20 s on 16 vCPUs (AMD EPYC).", "r²SCAN relaxation, 2 runs (19 atoms, 200 k-points, spin-polarised): 4 s (5 steps) and 5 s (6 steps) on one H100 GPU.", "r²SCAN single point, 4 runs (spin-polarised, light settings): from 29 s to 2.6 min (both of those: 19 atoms, 96 k-points) on 4 vCPUs, summing to 6.3 min.", "r²SCAN+U single point, 26 runs: from 11 s (19 atoms, 30 k-points, spin-polarised, light settings) to 89 s (38 atoms, 48 k-points, spin-polarised, light settings) on 4 vCPUs, summing to 14 min.", "r²SCAN+U single point, 5 runs (spin-polarised, light settings): from 8 s (19 atoms, 96 k-points) to 29 s (38 atoms, 48 k-points) on 16 vCPUs, summing to 79 s.", "r²SCAN+U single point, 2 runs (spin-polarised): 4 s (19 atoms, 432 k-points) and 4 s (38 atoms, 216 k-points) on one H100 GPU.", "r²SCAN+U search for the lowest filling of the orbitals, 2 runs (19 atoms, 15 k-points, spin-polarised, light settings): 12 to 81 s each on 4 vCPUs (Intel Xeon).", "r²SCAN+U single point, 6 runs (spin-polarised, light settings): from 56 s (19 atoms, 96 k-points) to 3.5 min (38 atoms, 48 k-points) on 4 vCPUs, summing to 12 min.", "r²SCAN+U single point, 7 runs (spin-polarised, light settings): from 19 s (19 atoms, 96 k-points) to 66 s (38 atoms, 48 k-points) on 16 vCPUs, summing to 4.7 min.", "r²SCAN+U single point, 3 runs (38 atoms, 48 k-points, spin-polarised, light settings): 10 to 16 s each on one H100 GPU, summing to 37 s.", "B3LYP single point, 2 runs (19 atoms, 48 k-points, spin-polarised): 3.3 to 5.2 min each on 16 vCPUs (AMD EPYC).", "B3LYP single point, 2 runs (38 atoms, 24 k-points, spin-polarised): 9.6 to 12 min each on 32 vCPUs (AMD EPYC).", "PBEsol+U single point, 8 runs (spin-polarised): from 8 s (19 atoms, 15 k-points) to 59 s (38 atoms, 12 k-points) on 4 vCPUs, summing to 2.7 min.", "PBEsol+U search for the lowest filling of the orbitals, 2 runs (spin-polarised, light settings): 43 s (19 atoms, 15 k-points) and 5.0 min (38 atoms, 12 k-points) on 4 vCPUs.", "B3LYP relaxation (19 atoms, 48 k-points, spin-polarised, 9 steps): 31 min on 16 vCPUs (AMD EPYC).", "B3LYP relaxation (38 atoms, 24 k-points, spin-polarised, 9 steps): 40 min on 32 vCPUs (AMD EPYC).", "Together these used 50 vCPU-hours and 61 s of an H100."]}}